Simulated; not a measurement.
{"formula": "Y2Au3Al4Si", "space_group": "P-4m2", "property": "Mössbauer parameters", "of": {"nucleus": "197Au"}, "method": {"name": "r²SCAN", "program": "dft", "known_error": "Those of linear gold(I) were 11 to 38% too small, and those of square-planar gold(III) up to 1.9 mm/s off, most of all where the measured one is near zero."}, "notes": ["Spin–orbit coupling is left out, which can move the gradients at and beside Au. In our tests it moved some heavy elements' by next to nothing, and Bi's in Bi₂Se₃ by over half.", "The line was fitted to shifts from −1.47 to +2.45 mm/s, so one outside that range may be further off."], "values": {"sites": {"Au1": {"isomer_shift_mm_per_s": null, "quadrupole_splitting_mm_per_s": -2.68, "Vzz_1e21_V_per_m2": -25.3, "asymmetry": 0, "Vzz_axis": "along c"}, "Au2": {"isomer_shift_mm_per_s": null, "quadrupole_splitting_mm_per_s": 0.3, "Vzz_1e21_V_per_m2": 2.69, "asymmetry": 0.52, "Vzz_axis": "along c (towards a neighbouring Al)"}}}, "structure": {"cell": {"a": 4.235, "c": 10.655}, "sites": [["Y", "2g", 0, 0.5, 0.2451], ["Au", "1a", 0, 0, 0], ["Au", "2g", 0, 0.5, 0.6367], ["Al", "1c", 0.5, 0.5, 0.5], ["Al", "1d", 0, 0, 0.5], ["Al", "2g", 0, 0.5, 0.8648], ["Si", "1b", 0.5, 0.5, 0]], "relaxed_in": "r²SCAN", "starting_structure": "a calculated one from the Alexandria database"}, "ground_state": {"method": "r²SCAN", "program": "dft", "energy_above_hull_meV_per_atom": 56, "magnetic_order": "none"}, "notes_on_the_results": {"notes": ["The parameters are for atoms at rest. Velocities are for the γ ray of 77.3 keV. The splitting has the sign of eQVzz, for the ground level's tabulated quadrupole moment Q of +547 mb (Stone, IAEA, INDC(NDS)-0833, 2021). A site's number counts its element's sites in the structure's order.", "At Au1 the isomer shift comes out as +4.38 mm/s.", "At Au2 the isomer shift comes out as +5.45 mm/s.", "By Löwdin's projections in the DFT code, Au1's d orbitals hold 9.56 electrons, and dxy + dx²−y² − (dxz + dyz)/2 − dz² is +0.01, with z along the axis of Vzz; Au2's d orbitals hold 9.53 electrons, and dxy + dx²−y² − (dxz + dyz)/2 − dz² is +0.02, with z along the axis of Vzz. These counts move charge from anions to cations, so they compare only between sites with like neighbours, and to about 0.03 electron. A positive imbalance makes Vzz more positive, but uneven p orbitals, which aren't counted, often outweigh it.", "The isomer shift is against a source in Pt, from the density at the nucleus by a straight line that is fitted to the measured shifts of 12 sites. It misses those by nearly a fifth of their range, so the shift isn't given as a value."]}, "run_times": {"this_property": ["r²SCAN single point with electric field gradients (10 atoms, 2,000 k-points): 3.0 min on 4 vCPUs (Intel Xeon).", "r²SCAN single point with electric field gradients on a coarser k-mesh as a check (10 atoms, 968 k-points): 39 s on 4 vCPUs (Intel Xeon).", "r²SCAN single point (10 atoms, 432 k-points): 27 s on 4 vCPUs (AMD EPYC).", "Together these used 16 vCPU-minutes."]}}